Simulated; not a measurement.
{"material": "amorphous SiO₂/largely crystalline HfO₂ with an oxide layer of 75% La and 25% Zr", "family": "dipole layers between amorphous silica and largely crystalline hafnia", "design": {"dopant": "La", "codopant": "Zr", "share": 25}, "added_cations_1e14_per_cm2": {"La": 5.44, "Zr": 1.81}, "method": "Learned potentials made this structure. NEP89 quenched the two films, and PET-MAD relaxed them, and then, with every mass set to 25 u, melted the middle of the stack at 5000 K, held it at 3200 K for 4.5 ps, cooled it to 1400 K in 9 ps and then to 100 K, and relaxed it. r²SCAN at 500 eV (PAW, Γ point, dipole correction) then relaxed it for up to 12 steps, towards 0.12 eV/Å. Atoms tagged 0 stayed where the potentials put them, and those tagged 2 moved as one body. The undoped stacks' and crystalline oxides' values were calculated beforehand in the DFT code, with the same PAW files. A threshold shift is the vacuum step of a blank, which is the same stack with a layer of HfO₂, less this stack's.", "check_against_measurements": "This method missed its check: for six elements, differences between mean shifts were 0.32 V off, where 0.25 was allowed and predicting no change gives 0.44. That supports a large change's direction, and not its size. The other quantities are unchecked. No measured shift was compared for Zr.", "limits": "There is no silicon channel, gate metal or fixed charge, and the layer was put at the interface by hand. The potentials have no explicit long-range electrostatics. PET-MAD's energies favour large dipoles more than r²SCAN's do, so it probably exaggerates differences between layers. The slab's free faces can set its gap. The melt's height is fixed by an assumed volume for each oxide, which the added thickness mostly repeats.", "note": "This is one small glass. Its step scatters from glass to glass by 0.6 to 1.2 V, depending on the layer, so only the mean of many is a prediction. A state's shares are as the DFT code divides it among the atoms, and another division would give other shares.", "zero_of_the_shifts": "The blank only adds HfO₂ to HfO₂, which should shift nothing, yet its vacuum step lies 0.26 ± 0.05 V from that of the stack with no layer, for an unknown cause. So the zero of these shifts is unsure by about that much, and those from the blank were mostly more negative than the measured ones.", "threshold_shift_of_all_cells_V": {"mean": -0.582, "standard_error": 0.071, "cells": 128, "mean_from_the_stack_with_no_layer": -0.317}, "r2SCAN": {"vacuum_step_hafnia_less_silica_eV": -1.318, "slab_gap_eV": 4.327, "highest_filled_state_shares": {"Si": 0.01, "O": 0.94, "Hf": 0.01, "La": 0.03, "Zr": 0.0}, "lowest_empty_state_shares": {"Si": 0.02, "O": 0.44, "Hf": 0.03, "La": 0.51, "Zr": 0.01}, "threshold_shift_V": -0.282, "largest_force_left_eV_per_angstrom": 0.108, "dopants": {"La": {"effective_coordination_number": 4.68, "oxygen_bond_angstrom": 2.384, "share_of_its_oxygens_on_Si": 0.67, "share_of_its_oxygens_on_Hf": 0.33}, "Zr": {"effective_coordination_number": 4.67, "oxygen_bond_angstrom": 2.033, "share_of_its_oxygens_on_Si": 0.4, "share_of_its_oxygens_on_Hf": 0.5}}, "Si_O_Si_bridges": 39, "oxygens_on_one_Si": 18, "O_O_bonds": 0}, "structure_from_the_learned_potentials": {"cell_angstrom": [10.5, 10.5, 29.0], "elements": "Si Si Si Si O Si O O O O O O O O Si O Si O O O O Si Si O Si O Si Si O Si O Si O O Si O O Si Si O Si O O O Si O Si O O O O O O O O Si O O O Si O O O O O O Si O O O Si O O O O Hf Hf Hf O O Hf O Hf O Hf O O Hf O O Hf Hf O O Hf Hf O O Hf Hf O O O O Hf O O Hf O Hf O O Hf O O O O O O O Hf O O O O Hf Hf O O O O O Hf Hf O O O O O O O O Hf Hf La O O O O O La La La O O La Zr O O O O O O Zr La", "tags": "101101010100101010011001100100000010100100011100110111110010110101011110122222222111122111122121111111221112212121212212111211212211122212122222111111111111111111111", "positions_angstrom": [[7.036, 10.168, 10.453], [0.029, 0.477, 6.095], [2.893, 9.848, 11.693], [1.36, 0.984, 9.732], [0.359, 4.674, 5.456], [10.106, 3.477, 10.568], [9.82, 3.483, 7.478], [5.79, 8.463, 13.757], [0.684, 6.24, 7.665], [6.734, 8.746, 11.239], [0.181, 1.954, 5.443], [3.672, 9.9, 7.747], [10.304, 7.301, 10.01], [10.15, 7.222, 5.467], [4.77, 3.927, 9.397], [7.643, 7.976, 5.545], [10.352, 6.035, 9.044], [6.54, 6.491, 7.343], [8.519, 3.264, 5.175], [5.852, 10.391, 9.351], [2.351, 3.238, 14.956], [5.299, 6.483, 8.355], [2.772, 0.63, 7.146], [4.976, 6.678, 11.83], [6.188, 7.643, 12.384], [7.267, 3.893, 7.397], [9.726, 9.904, 8.616], [3.99, 5.331, 11.832], [4.418, 3.445, 7.846], [9.18, 8.419, 5.971], [9.658, 9.838, 5.296], [4.358, 3.107, 6.276], [4.987, 6.878, 5.264], [2.139, 1.494, 8.374], [8.014, 4.4, 15.157], [1.559, 10.446, 6.303], [3.666, 9.3, 10.394], [0.732, 6.16, 6.035], [6.57, 6.749, 5.754], [5.176, 7.96, 8.934], [3.713, 6.039, 5.927], [9.44, 8.628, 7.59], [3.912, 6.239, 7.531], [5.566, 2.821, 10.195], [4.563, 9.431, 9.059], [2.545, 5.936, 12.361], [8.556, 4.02, 8.352], [9.779, 0.637, 7.54], [7.309, 0.802, 11.52], [2.423, 7.223, 14.61], [2.232, 6.563, 5.534], [0.333, 2.12, 10.147], [5.704, 5.291, 9.337], [6.016, 1.258, 14.539], [8.592, 3.31, 9.817], [2.184, 2.062, 16.102], [7.074, 5.351, 5.104], [8.817, 5.601, 8.675], [9.768, 3.605, 12.113], [9.993, 3.36, 5.867], [0.39, 4.739, 9.918], [2.148, 0.668, 11.107], [3.708, 4.437, 5.579], [0.602, 10.047, 9.445], [3.584, 1.677, 6.187], [5.843, 3.032, 18.246], [7.146, 3.866, 5.773], [3.61, 4.615, 10.384], [8.212, 5.957, 15.455], [8.508, 9.862, 9.71], [1.847, 7.233, 13.093], [5.812, 2.971, 5.542], [0.666, 5.528, 20.157], [0.728, 6.639, 23.843], [7.731, 6.639, 23.836], [4.23, 0.02, 22.365], [5.98, 2.685, 23.466], [7.73, 0.022, 22.367], [5.98, 4.155, 22.073], [9.482, 6.684, 21.88], [9.479, 2.684, 23.472], [9.573, 0.314, 18.252], [4.389, 9.531, 18.257], [7.85, 9.641, 16.438], [0.723, 9.418, 18.629], [5.981, 6.683, 21.88], [9.481, 4.156, 22.082], [4.342, 4.38, 18.486], [6.198, 8.224, 18.146], [4.291, 5.568, 20.205], [7.813, 9.514, 18.524], [7.731, 5.27, 22.363], [7.726, 3.832, 23.893], [2.107, 7.895, 17.861], [0.73, 5.272, 22.368], [7.679, 4.19, 18.459], [4.029, 2.839, 19.869], [7.767, 8.068, 20.057], [0.589, 4.323, 18.356], [2.48, 1.57, 19.681], [0.283, 6.811, 13.16], [6.066, 5.567, 18.275], [2.477, 1.436, 21.883], [2.479, 9.408, 22.082], [9.508, 1.694, 19.769], [0.722, 0.274, 20.215], [2.391, 2.764, 17.639], [0.728, 0.022, 22.369], [5.982, 1.432, 21.883], [6.05, 6.932, 19.777], [2.476, 6.687, 21.885], [1.899, 8.641, 12.246], [4.23, 5.271, 22.364], [9.374, 5.458, 18.307], [4.232, 6.637, 23.839], [3.525, 1.168, 15.736], [9.479, 9.407, 22.077], [4.231, 3.83, 23.891], [6.005, 0.278, 18.289], [5.981, 9.405, 22.076], [5.898, 1.661, 19.765], [7.736, 2.796, 19.925], [7.708, 5.536, 20.228], [0.729, 1.39, 23.844], [9.544, 8.276, 18.247], [9.448, 6.876, 19.779], [2.48, 2.684, 23.469], [7.776, 0.309, 20.192], [7.728, 9.081, 23.893], [0.727, 9.082, 23.894], [2.465, 5.365, 18.451], [4.116, 5.195, 16.49], [2.456, 6.886, 19.804], [2.479, 7.935, 23.47], [4.231, 9.079, 23.893], [0.73, 3.832, 23.896], [0.795, 8.084, 20.106], [7.73, 1.39, 23.842], [4.165, 8.044, 19.648], [4.229, 1.388, 23.838], [2.48, 4.157, 22.08], [9.479, 1.436, 21.886], [5.98, 7.933, 23.466], [9.479, 7.934, 23.466], [9.312, 8.009, 11.791], [7.568, 6.83, 12.598], [0.803, 2.806, 19.791], [0.935, 5.191, 16.396], [3.764, 10.306, 12.936], [9.356, 3.486, 14.899], [0.637, 4.44, 13.94], [7.016, 3.01, 11.88], [4.9, 3.343, 14.975], [2.506, 0.006, 18.3], [7.391, 3.625, 16.457], [8.946, 1.438, 16.153], [4.736, 10.326, 14.665], [9.467, 2.946, 18.033], [6.954, 4.09, 13.978], [4.562, 4.197, 12.812], [4.245, 0.308, 20.189], [0.734, 1.348, 16.008], [4.568, 9.073, 16.292], [2.476, 6.386, 16.462], [6.788, 7.68, 15.863]]}, "structure_after_r2SCAN": {"cell_angstrom": [10.5, 10.5, 29.0], "elements": "Si Si Si Si O Si O O O O O O O O Si O Si O O O O Si Si O Si O Si Si O Si O Si O O Si O O Si Si O Si O O O Si O Si O O O O O O O O Si O O O Si O O O O O O Si O O O Si O O O O Hf Hf Hf O O Hf O Hf O Hf O O Hf O O Hf Hf O O Hf Hf O O Hf Hf O O O O Hf O O Hf O Hf O O Hf O O O O O O O Hf O O O O Hf Hf O O O O O Hf Hf O O O O O O O O Hf Hf La O O O O O La La La O O La Zr O O O O O O Zr La", "tags": "101101010100101010011001100100000010100100011100110111110010110101011110122222222111122111122121111111221112212121212212111211212211122212122222111111111111111111111", "positions_angstrom": [[7.048, 10.121, 10.411], [0.029, 0.477, 6.095], [2.922, 9.934, 11.684], [1.339, 0.98, 9.712], [0.359, 4.674, 5.456], [10.083, 3.454, 10.525], [9.82, 3.483, 7.478], [5.723, 8.544, 13.65], [0.684, 6.24, 7.665], [6.749, 8.672, 11.129], [0.181, 1.954, 5.443], [3.672, 9.9, 7.747], [10.325, 7.281, 10.016], [10.15, 7.222, 5.467], [4.785, 3.927, 9.381], [7.643, 7.976, 5.545], [10.357, 6.021, 9.041], [6.54, 6.491, 7.343], [8.519, 3.264, 5.175], [5.901, 10.377, 9.281], [2.361, 3.183, 14.814], [5.299, 6.483, 8.355], [2.772, 0.63, 7.146], [5.074, 6.633, 11.804], [6.21, 7.681, 12.347], [7.267, 3.893, 7.397], [9.726, 9.904, 8.616], [4.023, 5.335, 11.782], [4.418, 3.445, 7.846], [9.18, 8.419, 5.971], [9.658, 9.838, 5.296], [4.358, 3.107, 6.276], [4.987, 6.878, 5.264], [2.139, 1.494, 8.374], [8.075, 4.369, 15.054], [1.559, 10.446, 6.303], [3.72, 9.387, 10.404], [0.732, 6.16, 6.035], [6.57, 6.749, 5.754], [5.141, 7.952, 8.939], [3.713, 6.039, 5.927], [9.44, 8.628, 7.59], [3.912, 6.239, 7.531], [5.568, 2.813, 10.182], [4.579, 9.442, 9.044], [2.593, 5.99, 12.279], [8.556, 4.02, 8.352], [9.779, 0.637, 7.54], [7.304, 0.704, 11.532], [2.538, 7.248, 14.537], [2.232, 6.563, 5.534], [0.261, 2.075, 10.098], [5.728, 5.283, 9.322], [6.128, 1.296, 14.397], [8.563, 3.3, 9.804], [2.2, 1.979, 15.928], [7.074, 5.351, 5.104], [8.817, 5.601, 8.675], [9.763, 3.602, 12.066], [9.993, 3.36, 5.867], [0.39, 4.7, 9.875], [2.11, 0.711, 11.102], [3.708, 4.437, 5.579], [0.62, 10.025, 9.419], [3.584, 1.677, 6.187], [5.966, 3.002, 18.139], [7.146, 3.866, 5.773], [3.623, 4.633, 10.339], [8.378, 5.894, 15.415], [8.537, 9.862, 9.713], [1.919, 7.274, 13.043], [5.812, 2.971, 5.542], [0.799, 5.479, 20.009], [0.849, 6.596, 23.682], [7.853, 6.596, 23.675], [4.352, -0.023, 22.205], [6.101, 2.641, 23.305], [7.852, -0.021, 22.206], [6.102, 4.112, 21.913], [9.604, 6.64, 21.72], [9.601, 2.641, 23.312], [9.674, 0.251, 18.095], [4.526, 9.493, 18.121], [7.982, 9.585, 16.254], [0.831, 9.357, 18.469], [6.103, 6.64, 21.72], [9.602, 4.112, 21.921], [4.494, 4.368, 18.367], [6.323, 8.179, 17.978], [4.428, 5.523, 20.065], [7.935, 9.448, 18.373], [7.852, 5.227, 22.202], [7.848, 3.789, 23.733], [2.188, 7.814, 17.727], [0.852, 5.229, 22.208], [7.814, 4.14, 18.317], [4.1, 2.783, 19.666], [7.891, 8.02, 19.904], [0.72, 4.235, 18.21], [2.566, 1.511, 19.512], [0.352, 6.869, 13.136], [6.205, 5.535, 18.121], [2.598, 1.392, 21.723], [2.601, 9.365, 21.921], [9.62, 1.636, 19.612], [0.826, 0.214, 20.052], [2.295, 2.656, 17.474], [0.85, -0.021, 22.208], [6.104, 1.389, 21.722], [6.177, 6.895, 19.616], [2.598, 6.643, 21.724], [1.964, 8.701, 12.235], [4.352, 5.228, 22.204], [9.512, 5.386, 18.178], [4.353, 6.594, 23.678], [3.615, 1.171, 15.645], [9.601, 9.363, 21.916], [4.352, 3.786, 23.731], [6.146, 0.249, 18.121], [6.102, 9.361, 21.916], [6.018, 1.61, 19.608], [7.862, 2.741, 19.78], [7.829, 5.487, 20.073], [0.851, 1.346, 23.683], [9.657, 8.209, 18.094], [9.577, 6.817, 19.62], [2.602, 2.641, 23.308], [7.89, 0.248, 20.035], [7.85, 9.038, 23.733], [0.848, 9.039, 23.734], [2.591, 5.288, 18.316], [4.22, 5.124, 16.369], [2.558, 6.831, 19.652], [2.6, 7.891, 23.309], [4.352, 9.036, 23.732], [0.852, 3.789, 23.735], [0.91, 8.039, 19.96], [7.852, 1.346, 23.682], [4.28, 7.979, 19.479], [4.351, 1.344, 23.677], [2.602, 4.114, 21.919], [9.601, 1.392, 21.726], [6.102, 7.89, 23.305], [9.601, 7.89, 23.306], [9.384, 8.069, 11.796], [7.624, 7.027, 12.803], [0.9, 2.754, 19.686], [1.039, 5.157, 16.259], [3.792, 10.461, 12.894], [9.378, 3.421, 14.734], [0.666, 4.439, 13.843], [6.993, 2.914, 11.898], [4.925, 3.321, 14.887], [2.62, -0.071, 18.155], [7.462, 3.564, 16.332], [9.014, 1.355, 15.985], [4.838, 10.348, 14.574], [9.584, 2.882, 17.881], [6.965, 4.194, 13.892], [4.56, 4.18, 12.75], [4.374, 0.258, 20.024], [0.802, 1.186, 15.753], [4.672, 9.068, 16.168], [2.581, 6.336, 16.345], [6.926, 7.64, 15.642]]}, "run_times": ["melt and quench of 2 cells with the learned potential PET-MAD, 64 runs (165 atoms): 2,070 to 5,464 s each on 4 vCPUs (AMD EPYC, Intel Xeon).", "r²SCAN relaxation, 128 runs (165 atoms): 116 to 907 s each on 16 vCPUs (AMD EPYC, Intel Xeon).", "HSE06 single point, 4 runs (165 atoms): 551 to 879 s each on 16 vCPUs (AMD EPYC, Intel Xeon)."]}